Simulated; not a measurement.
{"formula": "KNaBeF4", "space_group": "P2_1/m", "property": "orbital make-up of the electronic states", "method": {"name": "r²SCAN, with Löwdin's projections of the states", "program": "our DFT code", "known_error": "In our tests on 61 crystals, our DFT code and VASP agreed within 0.05 eV on a centre and 1 point on a share nine times in ten, but another choice of orbitals often changes a share by 10 to 60% of itself, and typically moves a centre by 0.1 eV, or by 0.3 for an early metal's d and 0.7 for a metal's p."}, "notes": ["Our DFT code projects the states on free atoms' orbitals, made orthogonal by Löwdin's method, and our own script averages over energy, so counts and shares are approximate.", "A shell's centre is the mean energy of the middle 80% of its filled states, over all its element's atoms, and its marks are the means around their 10% and 90% points. Its count includes its share of the bonds, so a formally empty shell has one too.", "What a shell has below the lowest energy that is counted, as in the 2s bands of N, O and F, is left out, so its count can be short.", "Energies are from the valence-band top, and states are counted down to −12 eV, or −17 for K 3p. A shell may have gaps between its marks, so its centre is a mean and needn't be a level. Weight in a distant band can pull a mark far out, and the centre too.", "The shares of the highest filled and the lowest empty state are means over any states that are degenerate with them. Those within 0.3 eV can differ, since a flatter band nearby can outweigh that state.", "The remaining notes are on the crystal's structure and ground state.", "The gap of a halide in r²SCAN is typically 25 to 35% too narrow, by our tests."], "caution": "Some of these results are doubtful; see the notes after them.", "structure": {"cell": {"a": 4.829, "b": 5.434, "c": 7.073, "beta": 105.82}, "sites": [["K", "2e", 0.206, 0.25, 0.1025], ["Na", "2e", 0.8206, 0.25, 0.5078], ["Be", "2e", 0.3833, 0.25, 0.7062], ["F", "2e", 0.3332, 0.25, 0.4789], ["F", "2e", 0.7056, 0.25, 0.8097], ["F", "4f", 0.2309, 0.0178, 0.7545]], "relaxed_in": "r²SCAN", "starting_structure": "a calculated one from the Alexandria database"}, "values": {"filled_shells": {"K 3p": {"electrons_per_atom": 6.0, "centre_eV": -9.25, "lower_mark_eV": -9.4, "upper_mark_eV": -9.1}, "F 2p": {"electrons_per_atom": 5.7, "centre_eV": -1.23, "lower_mark_eV": -2.7, "upper_mark_eV": -0.2}}, "shares_within_0.3_eV_of_the_valence_band_top_percent": {"F 2p": 99, "the rest": 1}, "shares_within_0.3_eV_of_the_conduction_band_bottom_percent": {"F 2p": 1, "the rest": 99}, "shares_of_the_highest_filled_state_percent": {"F 2p": 100}, "shares_of_the_lowest_empty_state_percent": {"the rest": 100}}, "ground_state": {"method": "r²SCAN", "program": "our DFT code", "energy_above_hull_meV_per_atom": 20, "magnetic_order": "none"}, "notes_on_the_results": {"notes": ["The highest energy at which K 3p holds most of the states is −9.05 eV, and the next band begins 5.80 eV above that.", "The rest of the states lies in shells that aren't named, such as most elements' outer s, or in no orbital, as between the atoms. At the conduction-band bottom it is so large that the named shells are a poor description. Most metals' empty p shells aren't projected on, so their neighbours' counts and shares take in part of that weight."]}, "run_times": {"this_property": ["Our DFT code, r²SCAN single point with density of states (14 atoms, 120 k-points, 960-point k-mesh for the density of states): 23 s on 16 vCPUs (Intel Xeon)."]}}